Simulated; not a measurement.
{"formula": "TiC", "space_group": "Fm-3m", "property": "relaxed structure and ground state", "method": {"name": "optB86b-vdW", "program": "VASP 6.6.1", "in_general": "The crystal is relaxed with density functional theory in VASP, a plane-wave PAW code, using optB86b-vdW, a nonlocal van der Waals functional, with spin. DFT starts from a learned potential's guess (PET-MAD or PET-OMat) where that lies near the starting structure, and from the starting structure too where the guess goes far. A few collinear magnetic orders are tried wherever a moment survives, and the relaxation keeps the starting symmetry unless such an order lowers it. All this is at 0 K, for perfectly ordered crystals, without zero-point energy, spin–orbit coupling or a Hubbard U. VASP gives the energies, forces and stresses, and our own optimiser moves the atoms and the cell, with the stress corrected for the finite cutoff."}, "structure": {"cell": {"a": 4.316}, "sites": [["Ti", "4a", 0, 0, 0], ["C", "4b", 0.5, 0.5, 0.5]], "relaxed_in": "optB86b-vdW", "starting_structure": "a measured one from the Crystallography Open Database", "before_relaxation": {"space_group": "Fm-3m", "cell": {"a": 4.328}, "sites": [["Ti", "4a", 0, 0, 0], ["C", "4b", 0.5, 0.5, 0.5]]}}, "values": {"volume_Å3_per_atom": 10.05, "density_g_per_cm3": 4.95, "formation_energy_eV_per_atom": -0.947, "band_gap_eV": 0.0, "magnetic_order": "none"}, "measured": ["Measured at an unlisted temperature: a = 4.328 Å (Acta Chemica Scandinavica A 32, 89, 1978; COD 9012564). The relaxed volume is 0.8% smaller."], "notes_on_the_results": {"notes": ["Relaxed TiC: space group Fm-3m, 2 atoms in the primitive cell, 10.05 Å³ per atom, 4.95 g/cm³", "Neighbours: Ti has 6 C at 2.16 Å and 12 Ti at 3.05 Å [TiC₆ octahedron]. C has 6 Ti at 2.16 Å.", "Formation energy: −0.947 eV per atom, from ω-Ti (space group P6/mmm; optB86b-vdW puts this form 11 meV per atom lower than hcp Ti) and graphite (space group P6_3/mmc).", "Magnetism: no moments. No lower state came from starting with parallel spins.", "Band gap (optB86b-vdW): none, so it is a metal. Its electrons could fill whole bands, but these overlap the next by at least 1.08 eV. The density of states at the Fermi level, averaged over about 0.1 eV, is 0.14 per eV per atom."]}, "run_times": {"this_calculation": ["VASP, optB86b-vdW single point, 3 runs (2 atoms, light settings): from 11 s (6×6×6 k-mesh, spin-polarised) to 15 s (2,000 k-points, spin-polarised) on 16 vCPUs, summing to 38 s.", "The learned potential PET-OMat, finite-difference Hessian to precondition DFT's relaxation, 2 runs (2 atoms): 9 to 11 s each on 4 vCPUs (AMD EPYC).", "VASP, optB86b-vdW relaxation, 2 runs (2 atoms, 3 steps): 48 s (17×17×17 k-mesh) and 54 s (13×13×13 k-mesh) on 16 vCPUs.", "VASP, optB86b-vdW single point with band energies (2 atoms, 13×13×13 k-mesh, bands at 177 k-points): 23 s on 16 vCPUs (AMD EPYC).", "Together these used 45 vCPU-minutes."]}}